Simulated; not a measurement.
{"formula": "Ca4BiAs2", "space_group": "I-42d", "property": "Bader charges", "method": {"name": "r²SCAN+rVV10, with Bader's analysis of the density", "program": "our DFT code", "known_error": "In our tests on over 100 crystals, our DFT code's and VASP's mean charges of an element differed by 0.01 e in the median, and by about 0.3 e at most, in perchlorates, where our DFT code's match a calculation with all the electrons."}, "notes": ["A Bader charge is not an oxidation state: in a salt it's usually smaller, and in an alloy it also counts how the atoms share the space.", "Our own script averages the atoms' charges, and gives any maximum of the density on a bond between two like atoms of a non-metal or metalloid to those atoms.", "Electrons between the atoms, as in an electride, count as an atom's unless the density has a maximum there.", "The values leave out spin–orbit coupling."], "caution": "The crystal's structure or ground state is in some doubt; see the notes after the results.", "values": {"mean_charges_e": {"Ca": 1.38, "Bi": -1.7, "As": -1.91}, "mean_basin_volumes_Å3": {"Ca": 14.9, "Bi": 48.0, "As": 41.3}}, "structure": {"cell": {"a": 9.175, "c": 9.037}, "sites": [["Ca", "16e", 0.0741, 0.1721, 0.314], ["Bi", "4a", 0, 0, 0], ["As", "8d", 0.3722, 0.25, 0.125]], "relaxed_in": "r²SCAN+rVV10", "starting_structure": "a calculated one from the Alexandria database"}, "ground_state": {"method": "r²SCAN+rVV10", "program": "our DFT code", "energy_above_hull_meV_per_atom": 57, "magnetic_order": "none"}, "notes_on_the_results": {"notes": ["The remaining notes are on the crystal's structure and ground state.", "Spin–orbit coupling takes the ground state's density of states at the Fermi level from 0.68 to 0.52 per eV per atom. So large a change may come from a sharp peak, and is then unreliable."]}, "run_times": {"this_property": ["Our DFT code, r²SCAN+rVV10 single point with Bader charges (14 atoms, 256 k-points): 18 s on 16 vCPUs (Intel Xeon)."]}}